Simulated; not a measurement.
{"formula": "K2CdNp3O12", "space_group": "P-1", "property": "Mössbauer parameters", "of": {"nucleus": "237Np"}, "method": {"name": "r²SCAN", "program": "dft", "known_error": "In our tests its isomer shifts missed 6 measured ones by 6 mm/s on average, of a range of 92."}, "notes": ["The parameters are for atoms at rest. They are calculated with harder PAW data than usual. Velocities are for the γ ray of 59.54 keV. They are calculated without the U, on the structure and in the magnetic order that r²SCAN+U gave. The coupling is eQVzz, for the ground level's tabulated quadrupole moment Q of +3886 mb (Stone, IAEA, INDC(NDS)-0833, 2021). A site's number counts its element's sites in the structure's order.", "The isomer shift is against NpAl₂, from the density at the nucleus by a straight line that is fitted to the measured shifts of 6 sites. So few sites, of which only one is in a metal, make the known error itself unsure. The one of Np(VI) was missed by 16 mm/s when it was left out of the fit. We haven't compared this nucleus's calculated couplings with measured ones.", "Spin–orbit coupling is left out, which can move the gradients at and beside Np. In our tests it moved some heavy elements' by next to nothing, and Bi's in Bi₂Se₃ by over half.", "The gradients are those of the magnetic state, whose order, uneven filling of the orbitals or slight distortion can give a site a gradient or an asymmetry that the structure's symmetry forbids.", "The remaining notes are on the crystal's structure and ground state.", "The ground state's moments on neptunium are the spins alone, without the orbital moments that spin–orbit coupling brings. The real moments on neptunium, and their order, may be quite different, or they may vanish.", "With spin–orbit coupling a gap in r²SCAN+U is usually too narrow, so it needn't be nearer the real one than the gap without.", "r²SCAN+U can choose the wrong magnetic order, or give one to a crystal that really has none.", "With a U, an order of the f orbitals can distort a crystal far more than it really does."], "caution": "The crystal's structure or ground state is in some doubt; see the notes after the results.", "structure": {"cell": {"a": 7.569, "b": 7.675, "c": 7.732, "alpha": 62.69, "beta": 63.36, "gamma": 63.35}, "sites": [["K", "2i", 0.4664, 0.6744, 0.695], ["Cd", "1a", 0, 0, 0], ["Np", "1b", 0, 0, 0.5], ["Np", "1c", 0, 0.5, 0], ["Np", "1d", 0.5, 0, 0], ["O", "2i", 0.0687, 0.6718, 0.7082], ["O", "2i", 0.082, 0.0556, 0.6583], ["O", "2i", 0.089, 0.6581, 0.0515], ["O", "2i", 0.2899, 0.9238, 0.3346], ["O", "2i", 0.3221, 0.3023, 0.9302], ["O", "2i", 0.341, 0.9318, 0.9229]], "relaxed_in": "r²SCAN+U (U = 1 eV on Np)", "starting_structure": "a calculated one from the Alexandria database"}, "values": {"sites": {"Np1": {"isomer_shift_mm_per_s": -79, "quadrupole_coupling_mm_per_s": null}, "Np2": {"isomer_shift_mm_per_s": -81, "quadrupole_coupling_mm_per_s": null}, "Np3": {"isomer_shift_mm_per_s": -57, "quadrupole_coupling_mm_per_s": null}}, "mean_isomer_shift_mm_per_s": -72}, "ground_state": {"method": "r²SCAN+U", "program": "dft", "energy_above_hull_meV_per_atom": 100, "magnetic_order": "ferromagnetic", "kind_of_order_is_decided_in_this_method": false}, "notes_on_the_results": {"notes": ["At Np1 the calculation gives a quadrupole coupling eQVzz of +120.29 mm/s, from Vzz = +61.5 towards a neighbouring O and η = 0.90, with Vzz in 10²¹ V/m².", "At Np2 the calculation gives a quadrupole coupling eQVzz of +126.17 mm/s, from Vzz = +64.5 towards a neighbouring O and η = 0.69, with Vzz in 10²¹ V/m².", "At Np3 the calculation gives a quadrupole coupling eQVzz of +78.80 mm/s, from Vzz = +40.3 towards a neighbouring O and η = 0.75, with Vzz in 10²¹ V/m².", "No quadrupole coupling is given as a value, since the f shell may be partly filled, and this calculation can't be relied on for which of its orbitals are filled.", "No hyperfine field is given, since at Np it usually comes mostly from the 5f electrons' orbital moment, which needs spin–orbit coupling.", "The remaining notes are on the crystal's structure and ground state.", "The crystal's relaxation moved far from the starting structure.", "The crystal's relaxation began in space group R-3m with 18 atoms in the primitive cell, and didn't keep that symmetry.", "The magnetic order is undecided, since the lowest states are too close to rank with confidence. The spins lie 7.6 Å or more apart and hardly couple, so they would be paramagnetic at all but the lowest temperatures.", "The electrons with a U may settle in several states, and this is the lowest that a search found in this cell."]}, "run_times": {"this_property": ["r²SCAN single point, 2 runs (18 atoms, spin-polarised): 27 s (3×3×3 k-mesh) and 82 s (5×5×5 k-mesh) on 16 vCPUs (Intel Xeon).", "r²SCAN single point with electric field gradients (18 atoms, 5×5×5 k-mesh, spin-polarised, 800 eV cutoff): 3.8 min on 16 vCPUs (Intel Xeon).", "Together these used 90 vCPU-minutes."]}}